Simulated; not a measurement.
{"formula": "CaBi6O4(PO4)4", "space_group": "P-1", "property": "band gap under pressure", "method": {"name": "r²SCAN, from cells of slightly less and more volume with the shape and atoms relaxed, at 0 K", "program": "dft", "known_error": "In our tests of r²SCAN on nine mostly stiff crystals without moments, the gap's dE/d ln V was on average 1.0 eV from the measured one and its dE/dP 7 meV per GPa, though a soft crystal's error per GPa can be many times that."}, "notes": ["The slopes leave out spin–orbit coupling, which can change them.", "The remaining notes are on the crystal's structure and ground state.", "With spin–orbit coupling a gap in r²SCAN is usually too narrow, so it needn't be nearer the real one than the gap without."], "caution": "Some of these results are doubtful; see the notes after them.", "values": {"gap_slope_with_pressure_meV_per_GPa": null, "gap_slope_with_log_volume_eV": null, "least_direct_gap_slope_with_log_volume_eV": -2.85, "hydrostatic_bulk_modulus_GPa": 68.9}, "structure": {"cell": {"a": 6.913, "b": 7.587, "c": 9.232, "alpha": 107.04, "beta": 93.77, "gamma": 112.47}, "sites": [["Ca", "1a", 0, 0, 0], ["Bi", "2i", 0.1895, 0.6973, 0.6748], ["Bi", "2i", 0.3372, 0.1327, 0.5123], ["Bi", "2i", 0.4315, 0.788, 0.0823], ["P", "2i", 0.0513, 0.2665, 0.7621], ["P", "2i", 0.3391, 0.3893, 0.2522], ["O", "2i", 0.0542, 0.7967, 0.4095], ["O", "2i", 0.1104, 0.8298, 0.146], ["O", "2i", 0.1205, 0.2432, 0.2692], ["O", "2i", 0.1491, 0.5008, 0.834], ["O", "2i", 0.225, 0.1846, 0.7603], ["O", "2i", 0.3192, 0.9079, 0.9015], ["O", "2i", 0.3446, 0.3136, 0.0794], ["O", "2i", 0.3589, 0.6086, 0.3078], ["O", "2i", 0.4472, 0.9713, 0.6349], ["O", "2i", 0.4798, 0.6212, 0.6483]], "relaxed_in": "r²SCAN", "starting_structure": "a measured one from the Crystallography Open Database"}, "ground_state": {"method": "r²SCAN", "program": "dft", "energy_above_hull_meV_per_atom": 0, "band_gap_eV": 4.16, "band_gap_with_spin_orbit_eV": 3.61, "magnetic_order": "none"}, "notes_on_the_results": {"notes": ["With 2% less and more volume (steps of 0.02 in ln V), and the shape and atoms relaxed, the pressure changes by +1.48 and −1.28 GPa, which is a bulk modulus of 68.9 GPa. Each 1% of volume changes a by 0.28%, b by 0.32% and c by 0.39%, and the angles too.", "The r²SCAN gap changes by +36 meV when squeezed and by −61 meV when stretched. Those make no single slope, as the bottom of the conduction bands moves to another k-point when squeezed. The squeezed side alone gives a dE/d ln V of −1.82 eV and the stretched side −3.06, and neither counts as a result.", "The least direct gap changes by +56 meV when squeezed and by −58 meV when stretched, so its dE/d ln V is −2.85 eV and its dE/dP is 41.3 meV per GPa.", "The remaining notes are on the crystal's structure and ground state.", "Without spin–orbit coupling, a wide gap in r²SCAN of an oxide of Bi is typically within about 10% of the measured edge of absorption."]}, "run_times": {"this_property": ["r²SCAN relaxation in a fixed cell, 11 runs (31 atoms, 100 k-points): from 45 s (3 steps) to 1.8 min (7 steps) on 16 vCPUs (AMD EPYC), summing to 14 min.", "r²SCAN single point with band energies, 3 runs (31 atoms, 24 k-points): from 21 s to 22 s (both of those: bands at 81 k-points) on 16 vCPUs (AMD EPYC), summing to 64 s.", "Together these used 3.9 vCPU-hours."]}}